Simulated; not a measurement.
{"formula": "SrTeF6", "space_group": "C2/m", "property": "elastic stiffness", "method": {"name": "r²SCAN, from the stresses under small strains with the atoms relaxed, at 0 K", "program": "dft", "known_error": "In our tests of r²SCAN on semiconductors and insulators without moments, the bulk modulus was typically 6% from the measured one (167 crystals), and the shear modulus 4%, mostly too high (57)."}, "notes": ["The values leave out spin–orbit coupling.", "The remaining notes are on the crystal's structure and ground state.", "The gap of a halide in r²SCAN is typically 25 to 35% too narrow, by our tests.", "With spin–orbit coupling a gap in r²SCAN is usually too narrow, so it needn't be nearer the real one than the gap without."], "caution": "Some of these results are doubtful; see the notes after them.", "structure": {"cell": {"a": 7.005, "b": 6.619, "c": 5.7, "beta": 108.72}, "sites": [["Sr", "2a", 0, 0, 0], ["Te", "2d", 0, 0.5, 0.5], ["F", "4i", 0.1978, 0, 0.4648], ["F", "8j", 0.0961, 0.298, 0.7971]], "relaxed_in": "r²SCAN", "starting_structure": "a calculated one from the Alexandria database"}, "values": {"bulk_modulus_GPa": null, "shear_modulus_GPa": null, "young_modulus_GPa": null, "poisson_ratio": null, "elastically_stable": null, "elastic_constants_GPa": null, "density_g_per_cm3": 4.37}, "ground_state": {"method": "r²SCAN", "program": "dft", "energy_above_hull_meV_per_atom": 137, "magnetic_order": "none"}, "notes_on_the_results": {"notes": ["A strain of about 1% moves atoms by up to 0.15 Å, too far for the stresses to be taken as linear in it, so there are no reliable elastic constants. The crystal is very soft along that motion, or unstable. Atoms of the site F2, counting that element's sites in the structure's order, move furthest, one of them roughly along [1−1−1], under the strain ε₂ = −1%, ε₄ = +1.5% (x along a and y in the plane of a and b).", "A linear fit to the stresses all the same gives, in GPa, C₁₁ = 23.9, C₁₂ = 14.1, C₁₃ = 26.0, C₂₂ = 72.9, C₂₃ = 44.9, C₃₃ = 90.3, C₄₄ = 22.4, C₅₅ = 30.2, C₆₆ = −14.7, C₁₅ = 7.2, C₂₅ = −12.3, C₃₅ = 24.4, C₄₆ = 0.0 (atoms relaxed under strains of about 1%, x along a and y in the plane of a and b). By those the crystal would be mechanically unstable, but such a fit can't show that it is. These numbers may be far off, and don't count as results."]}, "run_times": {"this_property": ["r²SCAN relaxation in a fixed cell for the elastic constants, 6 runs (8 atoms, 144 k-points): from 7 s (4 steps) to 12 s (6 steps) on 16 vCPUs (AMD EPYC), summing to 57 s.", "r²SCAN relaxation in a fixed cell for the elastic constants, 2 runs (8 atoms, 144 k-points, 4 steps): 15 to 17 s each on 4 vCPUs (AMD EPYC).", "Together these used 17 vCPU-minutes."]}}